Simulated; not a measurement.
{"formula": "Ag6Zn6Ga", "space_group": "P6/mmm", "property": "relaxed structure and formation energy", "method": {"name": "r²SCAN", "program": "dft", "known_error": "On alloys and other crystals with few anions or none in our tests, it missed measured formation enthalpies by 0.05 eV per atom and volumes by 1.5% on average. Its competing phases and elements may have used any of our builds. Put on one zero, their energies agreed within 0.13 meV per atom in nine of ten, but about one magnetic run in fifty ended in another state."}, "notes": ["A learned potential took the relaxation's first steps, and DFT finished it. No distortion of lower symmetry was looked for, except any that an order of spins or orbitals brings, so the crystal may be unstable against one.", "The hull is built from a list of measured and predicted phases of these elements, in the same method. Most of those were relaxed by a learned potential and then loosely by DFT, which in a few left the potential's cell as it was.", "In our tests the cohesive energies of 22 transition metals missed by 0.4 eV per atom on average, and a compound carries its elements' errors in proportion.", "The states at the Fermi level are averaged over about 0.1 eV.", "A label such as Ag1 counts that element's sites, in the structure's order.", "The formation energy is relative to fcc Ag, hcp Zn and α-Ga.", "Our list of phases has no other structure of this formula, so none was compared."], "values": {"formation_energy_eV_per_atom": 0.011, "energy_above_hull_meV_per_atom": 57, "cohesive_energy_eV_per_atom": 2.21, "band_gap_eV": 0.0, "states_at_fermi_level_per_eV_per_atom": 0.25, "unenhanced_sommerfeld_coefficient_mJ_per_K2_per_mol_of_atoms": 0.58, "density_g_per_cm3": 8.72, "volume_Å3_per_atom": 16.24, "magnetic_order": "none", "dimensions_of_bonding": 3, "is_polar": false, "nearest_neighbours_Å": {"Zn–Zn": 2.54, "Ag–Ag": 2.72, "Ag–Zn": 2.74, "Ag–Ga": 2.94}, "neighbours": {"Ag1": "6 Zn at 2.75 Å, 3 Ag at 2.94 Å and 3 Ga at 2.94 Å", "Ag2": "6 Zn at 2.79 Å and 9 Ag (3 at 2.94 and 6 at 3.24 Å)", "Ag3": "7 Ag (1 at 2.72 and 6 at 3.24 Å), 6 Zn at 2.74 Å and 1 Ga at 3.35 Å", "Zn": "4 Zn at 2.54 Å and 6 Ag (2 at 2.74, 2 at 2.75 and 2 at 2.79 Å)", "Ga": "8 Ag (6 at 2.94 and 2 at 3.35 Å)"}, "shortest_distances_of_other_pairs_Å": {"Zn–Ga": 3.45}, "lowest_mixture_of_other_formulas": [{"formula": "Ag6Zn7", "space_group": "R-3m", "share_of_atoms": 0.818, "formation_energy_eV_per_atom": -0.052, "structure_is_from": "Alexandria"}, {"formula": "Ag4ZnGa", "space_group": "Pnma", "share_of_atoms": 0.126, "formation_energy_eV_per_atom": -0.036, "structure_is_from": "Alexandria"}, {"formula": "Ga", "share_of_atoms": 0.056}], "energy_above_that_mixture_meV_per_atom": 57}, "structure": {"cell": {"a": 5.09, "c": 9.41}, "sites": [["Ag", "2c", "1/3", "2/3", 0], ["Ag", "2d", "1/3", "2/3", 0.5], ["Ag", "2e", 0, 0, 0.3557], ["Zn", "6i", 0.5, 0, 0.2473], ["Ga", "1a", 0, 0, 0]], "relaxed_in": "r²SCAN", "before_relaxation": {"source": "a calculated one from the Alexandria database", "space_group": "P6/mmm", "cell": {"a": 5.109, "c": 9.75}, "sites": [["Ag", "2c", "1/3", "2/3", 0], ["Ag", "2d", "1/3", "2/3", 0.5], ["Ag", "2e", 0, 0, 0.3594], ["Zn", "6i", 0.5, 0, 0.2469], ["Ga", "1a", 0, 0, 0]]}}, "notes_on_the_results": {"notes": ["No lower state came from starting with parallel spins."]}, "run_times": {"relaxation_and_ground_state": ["The learned potential PET-MAD, first guess at the structure, which DFT may not use (13 atoms): 12 s on 4 vCPUs (AMD EPYC).", "r²SCAN single point, 5 runs (13 atoms): from 6 s (196 k-points, light settings) to 26 s (196 k-points, spin-polarised, light settings) on 4 vCPUs, summing to 89 s.", "r²SCAN relaxation, 2 runs (13 atoms): 8 s (256 k-points, 4 steps) and 18 s (600 k-points, 5 steps) on 16 vCPUs (Intel Xeon).", "r²SCAN single point with band energies (13 atoms, 320 k-points, bands at 108 k-points): 10 s on 16 vCPUs (Intel Xeon).", "Together these used 16 vCPU-minutes."]}}